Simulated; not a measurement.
{"formula": "Zr2Pd3Pt3", "space_group": "Pmmm", "property": "plasma frequency and Fermi velocity", "method": {"name": "r²SCAN", "program": "The DFT code and BoltzTraP2 26.3.1", "known_error": "In our tests on 28 metals, its plasma frequencies missed the measured ones by 13% in the median and were mostly too high, most of all in the magnets Fe and FeSn, at 1.7 and 2.6 times the measured."}, "notes": ["BoltzTraP2 interpolated the bands from 1800 irreducible k-points. The sums over the Fermi surface are at 300 K, without spin–orbit coupling. The plasma frequency is Drude's, unscreened. All electrons are taken to have one mean free path λ, which isn't calculated. Correlations that make electrons heavier are left out."], "structure": {"cell": {"a": 4.011, "b": 4.034, "c": 7.969}, "sites": [["Zr", "2q", 0, 0, 0.2507], ["Pd", "1e", 0, 0.5, 0], ["Pd", "2t", 0.5, 0.5, 0.2492], ["Pt", "1b", 0.5, 0, 0], ["Pt", "1d", 0.5, 0, 0.5], ["Pt", "1g", 0, 0.5, 0.5]], "relaxed_in": "r²SCAN", "starting_structure": "a calculated one from the Alexandria database"}, "values": {"plasma_frequency_eV": 2.01, "rms_fermi_velocity_1e5_m_per_s": 4.12, "resistivity_times_mean_free_path_1e-16_ohm_m2": 59.1, "lowest_plasma_frequency_eV": 1.71, "highest_plasma_frequency_eV": 2.36, "resistivity_times_mean_free_path_along_best_axis_1e-16_ohm_m2": 48.9, "resistivity_times_mean_free_path_along_worst_axis_1e-16_ohm_m2": 73.5}, "ground_state": {"method": "r²SCAN", "program": "dft", "energy_above_hull_meV_per_atom": 3, "magnetic_order": "none"}, "notes_on_the_results": {"notes": ["The plasma frequency is 2.36 eV along c, 1.90 along a and 1.71 along b, with a root mean square of 2.01. On their own k-mesh, these sums have 0.15 states per eV and atom at the Fermi level.", "The resistivity times λ is 48.9 × 10⁻¹⁶ Ω m² along c, 59.8 along a and 73.5 along b, with a harmonic mean of 59.1."]}, "run_times": {"this_property": ["r²SCAN single point with band energies (8 atoms, 392 k-points, bands at 107 k-points): 23 s on 4 vCPUs (AMD EPYC).", "r²SCAN single point with band energies, 7 runs (8 atoms, 392 k-points): from 11 s (bands at 272 k-points) to 19 s (bands at 900 k-points) on 16 vCPUs (AMD EPYC), summing to 1.9 min.", "BoltzTraP2, band interpolation and Boltzmann transport, 4 runs (8 atoms, 5 bands): from 13 s (661 irreducible k-points) to 32 s (1,800 irreducible k-points) on 4 vCPUs, summing to 79 s.", "Together these used 37 vCPU-minutes."]}}